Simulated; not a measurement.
{"material": "amorphous SiO₂/largely crystalline HfO₂ with an oxide layer of 50% La and 50% Th", "family": "dipole layers between amorphous silica and largely crystalline hafnia", "design": {"dopant": "Th", "codopant": "La", "share": 50}, "added_cations_1e14_per_cm2": {"La": 3.63, "Th": 3.63}, "method": "Learned potentials made this structure. NEP89 quenched the two films, and PET-MAD relaxed them, and then, with every mass set to 25 u, melted the middle of the stack at 5000 K, held it at 3200 K for 4.5 ps, cooled it to 1400 K in 9 ps and then to 100 K, and relaxed it. r²SCAN at 500 eV (PAW, Γ point, dipole correction) then relaxed it for up to 12 steps, towards 0.12 eV/Å. Atoms tagged 0 stayed where the potentials put them, and those tagged 2 moved as one body. The undoped stacks' and crystalline oxides' values were calculated beforehand in the DFT code, with the same PAW files. A threshold shift is the vacuum step of a blank, which is the same stack with a layer of HfO₂, less this stack's.", "check_against_measurements": "This method missed its check: for six elements, differences between mean shifts were 0.32 V off, where 0.25 was allowed and predicting no change gives 0.44. That supports a large change's direction, and not its size. The other quantities are unchecked. No measured shift was compared for Th.", "limits": "There is no silicon channel, gate metal or fixed charge, and the layer was put at the interface by hand. The potentials have no explicit long-range electrostatics. PET-MAD's energies favour large dipoles more than r²SCAN's do, so it probably exaggerates differences between layers. The slab's free faces can set its gap. The melt's height is fixed by an assumed volume for each oxide, which the added thickness mostly repeats.", "note": "This is one small glass. Its step scatters from glass to glass by 0.6 to 1.2 V, depending on the layer, so only the mean of many is a prediction. A state's shares are as the DFT code divides it among the atoms, and another division would give other shares.", "zero_of_the_shifts": "The blank only adds HfO₂ to HfO₂, which should shift nothing, yet its vacuum step lies 0.26 ± 0.05 V from that of the stack with no layer, for an unknown cause. So the zero of these shifts is unsure by about that much, and those from the blank were mostly more negative than the measured ones.", "threshold_shift_of_all_cells_V": {"mean": -0.472, "standard_error": 0.069, "cells": 128, "mean_from_the_stack_with_no_layer": -0.207}, "r2SCAN": {"vacuum_step_hafnia_less_silica_eV": -1.639, "slab_gap_eV": 3.842, "highest_filled_state_shares": {"O": 0.94, "Si": 0.02, "Hf": 0.01, "Th": 0.03, "La": 0.01}, "lowest_empty_state_shares": {"O": 0.39, "Si": 0.0, "Hf": 0.61, "Th": 0.0, "La": 0.0}, "threshold_shift_V": -0.266, "largest_force_left_eV_per_angstrom": 0.064, "dopants": {"La": {"effective_coordination_number": 5.83, "oxygen_bond_angstrom": 2.47, "share_of_its_oxygens_on_Si": 0.3, "share_of_its_oxygens_on_Hf": 0.45}, "Th": {"effective_coordination_number": 5.19, "oxygen_bond_angstrom": 2.318, "share_of_its_oxygens_on_Si": 0.16, "share_of_its_oxygens_on_Hf": 0.58}}, "Si_O_Si_bridges": 45, "oxygens_on_one_Si": 6, "O_O_bonds": 0}, "structure_from_the_learned_potentials": {"cell_angstrom": [10.5, 10.5, 30.0], "elements": "O O O O O Si O Si O O O O Si O Si O Si O Si O O O O Si O Si Si Si O Si O O O Si O Si Si O Si Si O O Si O O Si O Si O O O O O O O Si Si O O O O Si O O O O O O Si O O Si O Hf O O O O Hf Hf O O Hf O O Hf O O Hf O Hf O O O O O Hf O Hf O O O O O O O Hf O O O Hf Hf Hf O O Hf O Hf Hf O O O Hf Hf Hf O O O O O O Hf Hf Hf O O Hf O O O O O O Hf O Th O O Th La O O La La La O O O Th Th O O O O O O", "tags": "0001011101010110011000000001011011100000001011011100110001011111101111011222212112112211212122221211222212212112211212122211112221121112111112121111111111111111111111", "positions_angstrom": [[1.98, 3.914, 8.105], [7.871, 2.614, 8.222], [5.545, 5.747, 6.727], [5.371, 7.87, 10.509], [4.013, 0.08, 6.146], [3.108, 1.767, 11.59], [8.137, 8.024, 13.088], [0.102, 5.926, 11.598], [9.98, 6.447, 5.345], [7.071, 1.22, 12.344], [4.756, 4.007, 8.494], [5.989, 9.691, 13.438], [0.583, 4.335, 8.834], [8.018, 8.352, 10.445], [4.78, 9.242, 9.901], [0.914, 9.46, 9.084], [7.845, 2.907, 6.607], [3.242, 2.445, 15.788], [2.178, 10.299, 9.653], [8.814, 4.104, 6.086], [8.344, 1.584, 5.772], [6.611, 7.559, 8.404], [1.002, 4.284, 5.691], [5.262, 9.753, 6.762], [1.362, 9.98, 6.57], [8.335, 0.04, 6.294], [10.143, 5.045, 6.185], [8.672, 0.992, 11.922], [5.351, 8.254, 6.139], [2.764, 4.651, 12.188], [9.482, 1.966, 12.886], [2.798, 0.661, 8.398], [9.41, 5.378, 12.465], [8.994, 8.447, 11.739], [9.03, 0.837, 17.12], [9.176, 7.733, 5.983], [5.084, 4.227, 6.925], [10.095, 8.07, 7.28], [2.203, 3.553, 6.516], [0.196, 9.522, 7.635], [6.27, 3.27, 6.357], [4.989, 9.603, 8.35], [5.715, 0.34, 12.316], [9.394, 0.018, 7.549], [8.755, 1.24, 10.319], [4.501, 3.772, 10.051], [2.123, 1.965, 6.212], [7.376, 9.08, 14.192], [9.307, 9.996, 12.004], [7.114, 5.932, 10.563], [6.756, 10.362, 6.634], [8.835, 9.25, 5.365], [5.484, 10.391, 10.792], [6.971, 4.678, 13.014], [10.26, 2.956, 9.007], [2.582, 0.539, 6.799], [6.294, 7.138, 6.856], [3.2, 9.158, 10.153], [7.734, 7.048, 6.175], [2.401, 3.032, 12.324], [8.341, 3.727, 10.662], [7.166, 4.554, 11.417], [5.815, 3.748, 10.957], [3.633, 5.033, 13.471], [2.009, 0.722, 11.001], [10.331, 5.324, 7.787], [3.883, 2.296, 10.284], [0.565, 5.173, 10.217], [8.772, 2.645, 9.557], [3.456, 4.839, 10.727], [3.7, 4.014, 6.108], [6.82, 7.374, 9.986], [3.857, 5.365, 16.017], [1.874, 7.29, 23.128], [5.371, 0.607, 24.655], [0.123, 0.921, 22.829], [5.37, 3.414, 24.593], [7.514, 2.541, 18.729], [8.874, 2.04, 23.122], [7.222, 4.175, 17.262], [0.139, 7.179, 18.998], [1.871, 0.608, 24.65], [3.462, 3.504, 20.478], [3.196, 2.366, 18.778], [5.375, 8.668, 24.601], [5.374, 7.291, 23.132], [1.916, 2.185, 21.014], [1.757, 9.889, 20.695], [3.624, 9.956, 24.227], [1.917, 7.404, 20.973], [0.125, 9.958, 24.225], [3.77, 4.92, 19.106], [3.623, 0.922, 22.835], [8.874, 5.855, 24.652], [5.368, 5.854, 24.655], [7.127, 8.699, 22.65], [1.819, 0.731, 19.202], [0.123, 6.174, 22.833], [8.927, 0.887, 19.115], [3.954, 10.486, 19.638], [1.872, 5.854, 24.648], [3.623, 6.174, 22.832], [1.87, 3.415, 24.588], [7.122, 6.175, 22.84], [4.946, 10.241, 16.599], [3.616, 3.444, 22.638], [0.12, 4.704, 24.217], [8.825, 5.421, 17.31], [0.123, 8.695, 22.647], [8.833, 2.221, 20.973], [0.13, 3.403, 20.575], [3.619, 4.704, 24.219], [5.372, 2.04, 23.126], [8.431, 10.17, 14.708], [7.853, 3.23, 15.593], [7.124, 9.957, 24.231], [5.405, 7.973, 20.943], [1.872, 2.039, 23.119], [7.256, 8.815, 20.466], [1.876, 8.666, 24.596], [8.872, 3.416, 24.592], [0.118, 3.445, 22.634], [2.039, 6.226, 19.121], [8.716, 6.302, 19.073], [0.087, 8.717, 20.469], [6.944, 0.013, 19.365], [7.121, 3.448, 22.64], [7.123, 0.925, 22.841], [8.875, 8.667, 24.604], [6.911, 5.092, 19.206], [10.472, 7.261, 15.264], [7.121, 4.705, 24.224], [7.284, 3.583, 20.462], [3.553, 8.724, 20.485], [8.832, 7.443, 20.989], [8.878, 0.608, 24.652], [3.341, 3.856, 17.238], [0.044, 9.985, 18.81], [7.538, 7.868, 18.735], [6.427, 5.462, 15.925], [0.21, 4.259, 14.981], [3.632, 8.698, 22.645], [3.373, 7.687, 18.754], [8.874, 7.294, 23.133], [1.652, 4.7, 20.454], [1.74, 6.002, 15.095], [0.192, 2.098, 19.056], [4.247, 1.115, 12.683], [5.344, 1.109, 18.267], [5.013, 7.517, 16.584], [1.7, 5.194, 17.407], [2.214, 0.035, 17.411], [8.584, 5.833, 14.608], [10.068, 9.368, 16.386], [5.327, 3.91, 14.555], [5.38, 2.73, 20.756], [10.327, 7.55, 11.464], [1.518, 5.704, 12.452], [9.758, 2.15, 15.051], [3.02, 0.076, 15.427], [5.342, 3.27, 17.216], [6.934, 8.036, 15.327], [9.141, 4.714, 20.357], [8.973, 9.972, 20.71], [0.785, 0.402, 15.106], [3.057, 8.163, 15.45]]}, "structure_after_r2SCAN": {"cell_angstrom": [10.5, 10.5, 30.0], "elements": "O O O O O Si O Si O O O O Si O Si O Si O Si O O O O Si O Si Si Si O Si O O O Si O Si Si O Si Si O O Si O O Si O Si O O O O O O O Si Si O O O O Si O O O O O O Si O O Si O Hf O O O O Hf Hf O O Hf O O Hf O O Hf O Hf O O O O O Hf O Hf O O O O O O O Hf O O O Hf Hf Hf O O Hf O Hf Hf O O O Hf Hf Hf O O O O O O Hf Hf Hf O O Hf O O O O O O Hf O Th O O Th La O O La La La O O O Th Th O O O O O O", "tags": "0001011101010110011000000001011011100000001011011100110001011111101111011222212112112211212122221211222212212112211212122211112221121112111112121111111111111111111111", "positions_angstrom": [[1.98, 3.914, 8.105], [7.871, 2.614, 8.222], [5.545, 5.747, 6.727], [5.423, 7.86, 10.526], [4.013, 0.08, 6.146], [3.171, 1.718, 11.57], [8.193, 7.937, 12.987], [0.201, 5.908, 11.587], [9.98, 6.447, 5.345], [7.141, 1.162, 12.354], [4.756, 4.007, 8.494], [6.051, 9.604, 13.407], [0.583, 4.335, 8.834], [8.106, 8.295, 10.375], [4.816, 9.217, 9.895], [0.914, 9.46, 9.084], [7.845, 2.907, 6.607], [3.422, 2.14, 15.68], [2.198, 10.274, 9.645], [8.814, 4.104, 6.086], [8.344, 1.584, 5.772], [6.611, 7.559, 8.404], [1.002, 4.284, 5.691], [5.262, 9.753, 6.762], [1.362, 9.98, 6.57], [8.335, 0.04, 6.294], [10.143, 5.045, 6.185], [8.741, 0.939, 11.895], [5.351, 8.254, 6.139], [2.846, 4.599, 12.156], [9.587, 1.89, 12.845], [2.798, 0.661, 8.398], [9.507, 5.334, 12.421], [9.071, 8.396, 11.676], [9.327, 0.686, 17.005], [9.176, 7.733, 5.983], [5.084, 4.227, 6.925], [10.095, 8.07, 7.28], [2.203, 3.553, 6.516], [0.196, 9.522, 7.635], [6.27, 3.27, 6.357], [4.989, 9.603, 8.35], [5.795, 0.274, 12.295], [9.394, 0.018, 7.549], [8.766, 1.201, 10.292], [4.537, 3.724, 10.039], [2.123, 1.965, 6.212], [7.452, 8.939, 14.128], [9.373, 9.944, 11.947], [7.132, 5.895, 10.517], [6.756, 10.362, 6.634], [8.835, 9.25, 5.365], [5.549, 10.365, 10.768], [7.042, 4.65, 12.973], [10.26, 2.956, 9.007], [2.582, 0.539, 6.799], [6.294, 7.138, 6.856], [3.232, 9.138, 10.144], [7.734, 7.048, 6.175], [2.457, 2.985, 12.287], [8.371, 3.698, 10.652], [7.196, 4.529, 11.378], [5.846, 3.704, 10.954], [3.77, 4.924, 13.408], [2.049, 0.688, 11.003], [10.331, 5.324, 7.787], [3.946, 2.236, 10.264], [0.638, 5.174, 10.2], [8.783, 2.614, 9.548], [3.49, 4.797, 10.684], [3.7, 4.014, 6.108], [6.86, 7.354, 9.974], [4.045, 5.064, 15.94], [2.144, 6.955, 22.998], [5.641, 0.272, 24.526], [0.393, 0.586, 22.699], [5.64, 3.079, 24.464], [7.737, 2.228, 18.609], [9.144, 1.705, 22.993], [7.412, 3.891, 17.158], [0.402, 6.832, 18.899], [2.141, 0.272, 24.521], [3.731, 3.156, 20.353], [3.454, 2.034, 18.657], [5.645, 8.332, 24.472], [5.644, 6.956, 23.002], [2.182, 1.839, 20.893], [2.011, 9.54, 20.546], [3.894, 9.621, 24.097], [2.193, 7.067, 20.859], [0.395, 9.623, 24.095], [4.03, 4.578, 18.998], [3.893, 0.587, 22.706], [9.144, 5.52, 24.523], [5.638, 5.519, 24.525], [7.397, 8.364, 22.52], [2.073, 0.4, 19.064], [0.393, 5.839, 22.703], [9.185, 0.588, 19.0], [4.213, 10.142, 19.489], [2.142, 5.519, 24.519], [3.893, 5.839, 22.703], [2.14, 3.08, 24.458], [7.392, 5.84, 22.71], [5.13, 9.927, 16.478], [3.886, 3.109, 22.508], [0.39, 4.368, 24.088], [9.062, 5.08, 17.208], [0.393, 8.36, 22.517], [9.106, 1.885, 20.841], [0.404, 3.076, 20.454], [3.889, 4.369, 24.089], [5.642, 1.705, 22.996], [8.505, 10.009, 14.675], [8.033, 3.036, 15.446], [7.394, 9.622, 24.101], [5.672, 7.643, 20.821], [2.142, 1.704, 22.99], [7.519, 8.489, 20.32], [2.146, 8.33, 24.467], [9.142, 3.081, 24.462], [0.388, 3.11, 22.505], [2.298, 5.881, 19.044], [8.982, 5.963, 18.956], [0.335, 8.391, 20.332], [7.226, -0.338, 19.177], [7.391, 3.113, 22.51], [7.393, 0.59, 22.712], [9.145, 8.332, 24.475], [7.157, 4.776, 19.126], [10.598, 7.064, 15.202], [7.391, 4.37, 24.094], [7.547, 3.256, 20.339], [3.818, 8.395, 20.354], [9.084, 7.115, 20.864], [9.148, 0.273, 24.523], [3.544, 3.537, 17.127], [0.262, 9.663, 18.68], [7.786, 7.52, 18.607], [6.602, 5.242, 15.927], [0.389, 4.114, 14.894], [3.902, 8.363, 22.516], [3.637, 7.338, 18.641], [9.144, 6.958, 23.003], [1.93, 4.361, 20.372], [1.911, 5.812, 15.072], [0.47, 1.786, 18.936], [4.321, 1.057, 12.658], [5.596, 0.789, 18.122], [5.205, 7.242, 16.528], [1.909, 4.849, 17.35], [2.42, -0.244, 17.261], [8.717, 5.675, 14.574], [10.261, 9.16, 16.226], [5.487, 3.722, 14.451], [5.648, 2.381, 20.638], [10.428, 7.526, 11.437], [1.617, 5.656, 12.438], [9.993, 2.003, 14.997], [3.212, -0.2, 15.265], [5.558, 2.937, 17.07], [7.039, 7.836, 15.218], [9.413, 4.372, 20.222], [9.227, 9.649, 20.598], [0.996, 0.159, 14.938], [3.182, 7.883, 15.397]]}, "run_times": ["melt and quench of 2 cells with the learned potential PET-MAD, 64 runs (166 atoms): 2,621 to 6,286 s each on 4 vCPUs (AMD EPYC, Intel Xeon).", "r²SCAN relaxation, 128 runs (166 atoms): 142 to 2,035 s each on 16 vCPUs (AMD EPYC, Intel Xeon).", "HSE06 single point, 4 runs (166 atoms): 445 to 639 s each on 16 vCPUs (AMD EPYC)."]}